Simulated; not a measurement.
{"formula": "Pd2AuBi2", "space_group": "C2/m", "property": "electric field gradients and quadrupole couplings", "method": {"name": "r²SCAN", "program": "our DFT code", "known_error": "These runs use's own PAW data, which differ from the ground state's."}, "notes": ["Spin–orbit coupling is left out, which can move the gradients at and beside Au and Bi. In our tests it moved some heavy elements' by next to nothing, and Bi's in Bi₂Se₃ by over half."], "caution": "Some of these results are doubtful; see the notes after them.", "structure": {"cell": {"a": 12.008, "b": 5.166, "c": 8.125, "beta": 121.38}, "sites": [["Pd", "4i", 0.0025, 0, 0.1901], ["Pd", "4i", 0.3754, 0, 0.9753], ["Au", "4i", 0.1362, 0, 0.604], ["Bi", "4i", 0.2324, 0, 0.1542], ["Bi", "4i", 0.4035, 0, 0.6525]], "relaxed_in": "r²SCAN", "starting_structure": "a calculated one from the Alexandria database"}, "values": {"sites": {"Pd1": {"Vzz_1e21_V_per_m2": -4.0, "asymmetry": 0.69, "isotope": "105Pd", "quadrupole_coupling_size_MHz": 63.8, "highest_NQR_line_MHz": 17.8}, "Pd2": {"Vzz_1e21_V_per_m2": -2.57, "asymmetry": 0.34, "isotope": "105Pd", "quadrupole_coupling_size_MHz": 41.1, "highest_NQR_line_MHz": 12.1}, "Au": {"Vzz_1e21_V_per_m2": 18.5, "asymmetry": 0.89, "isotope": "197Au", "quadrupole_coupling_size_MHz": 245, "highest_NQR_line_MHz": 138}, "Bi1": {"Vzz_1e21_V_per_m2": 19.6, "asymmetry": 0.65, "Vzz_axis": "along b", "isotope": "209Bi", "quadrupole_coupling_size_MHz": 200, "highest_NQR_line_MHz": 32.2}, "Bi2": {"Vzz_1e21_V_per_m2": 17.4, "asymmetry": 0.96, "Vzz_axis": "at 76° to its shortest bond (to Pd)", "isotope": "209Bi", "quadrupole_coupling_size_MHz": 177, "highest_NQR_line_MHz": 27.2}}}, "ground_state": {"method": "r²SCAN", "program": "our DFT code", "energy_above_hull_meV_per_atom": 89, "magnetic_order": "none"}, "notes_on_the_results": {"notes": ["The gradients are for atoms at rest. Vzz is the tensor's principal value of largest size. A coupling is the size of eQVzz/h, for the isotope's tabulated quadrupole moment Q (Stone, IAEA, INDC(NDS)-0833, 2021, and for Bi arXiv:2503.19488). A site's number counts its element's sites in the structure's order.", "By Löwdin's projections in our DFT code, Bi1's p orbital along the axis of Vzz holds 1.00 electrons, and the two across it 1.05 each on average; Bi2's p orbital along the axis of Vzz holds 1.02 electrons, and the two across it 1.07 each on average. These counts move charge from anions to cations, so they compare only between sites with like neighbours, and to about 0.03 electron. In our tests an imbalance of under 0.2 electron followed the gradient poorly.", "The gradient at Pd1 and Pd2 is what is left of large parts that cancel. In our repeats of gradients over 0.3 × 10²¹ V/m² that passed our other checks, our DFT code's and VASP's sizes differed by over a quarter at 3 of 36 sites of Pd.", "The gradient at Au is less sure than the known error says. Those of linear gold(I) were 11 to 38% too small, and those of square-planar gold(III) up to 1.9 mm/s off, most of all where the measured one is near zero.", "At Pd1, Pd2 and Au, a coarser mesh of k-points may change the gradient by up to a quarter, or by 0.04 × 10²¹ V/m² where it is small.", "Where the asymmetry is near 1, Vzz's sign and axis say little."]}, "run_times": {"this_property": ["Our DFT code, r²SCAN single point with electric field gradients (10 atoms, 1,920 k-points): 2.1 min on 16 vCPUs (Intel Xeon).", "Our DFT code, r²SCAN single point with electric field gradients on a coarser k-mesh as a check (10 atoms, 972 k-points): 28 s on 16 vCPUs (Intel Xeon).", "Our DFT code, r²SCAN single point (10 atoms, 400 k-points): 27 s on 16 vCPUs (Intel Xeon).", "Together these used 49 vCPU-minutes."]}}